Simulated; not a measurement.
{"formula": "Tl3Np2PuSe6", "space_group": "C2/m", "property": "band gap", "method": {"name": "HSE06, without phonons or spin–orbit coupling", "program": "dft", "known_error": "We have no test on such magnets, and in our tests on four magnetic dioxides of actinides HSE06 missed the measured gap by 0.3 eV on average."}, "notes": ["Whether the gap is direct is judged in the zone of the magnetic cell, which is twice as large as the crystal's primitive cell and folds its bands.", "Spin–orbit coupling, which is left out, may narrow this gap.", "In our tests on 202 insulators with thallium, it took 0.15 eV off the gap in the median, and up to 1.0.", "HSE06 with spin–orbit coupling isn't set up here for magnets.", "The remaining notes are on the crystal's structure and ground state.", "A partly filled 5f shell has several states in r²SCAN, and a calculation can end in one that is up to 0.1 eV per atom above the lowest, with another gap and another ranking of the magnetic orders.", "The ground state's moments on neptunium and plutonium are the spins alone, without the orbital moments that spin–orbit coupling brings. The real moments on neptunium and plutonium, and their order, may be quite different, or they may vanish.", "r²SCAN puts the filled 5f levels of neptunium and plutonium too high and the empty ones too low, so the real gap may be much wider than r²SCAN's.", "r²SCAN+rVV10 can choose the wrong magnetic order, or give one to a crystal that really has none."], "structure": {"cell": {"a": 7.349, "b": 12.831, "c": 8.024, "beta": 108}, "sites": [["Tl", "2a", 0, 0, 0], ["Tl", "4g", 0, 0.3339, 0], ["Np", "4h", 0, 0.1667, 0.5], ["Pu", "2d", 0, 0.5, 0.5], ["Se", "4i", 0.2373, 0, 0.7097], ["Se", "8j", 0.2363, 0.3336, 0.7098]], "relaxed_in": "r²SCAN+rVV10", "starting_structure": "a calculated one from the Alexandria database"}, "values": {"band_gap_eV": 1.79, "gap_type": "indirect", "least_direct_gap_eV": 1.97, "band_gap_with_spin_orbit_eV": null}, "ground_state": {"method": "r²SCAN+rVV10", "program": "dft", "energy_above_hull_meV_per_atom": 0, "band_gap_eV": 0.48, "magnetic_order": "antiferromagnetic"}, "run_times": {"this_property": ["HSE06 single point with band energies, with its SCF unconverged, 2 runs (24 atoms, 12 k-points, bands at 7 k-points, spin-polarised): 2.2 to 3.7 min each on 32 vCPUs (AMD EPYC).", "PBEsol+U single point, 2 runs (24 atoms, 4 k-points, spin-polarised): 27 s to 8.2 min each on 4 vCPUs (AMD EPYC).", "PBEsol+U search for the lowest filling of the orbitals (24 atoms, 4 k-points, spin-polarised, light settings): 14 min on 4 vCPUs (AMD EPYC).", "HSE06 single point with band energies (24 atoms, 12 k-points, bands at 7 k-points, spin-polarised): 61 min on 32 vCPUs (Intel Xeon).", "Together these used 37 vCPU-hours."]}}